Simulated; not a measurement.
{"formula": "PbSn3Te4", "space_group": "Cmmm", "property": "lattice thermal conductivity", "of": {"temperature_K": 300}, "method": {"name": "harmonic phonons by finite displacements in r²SCAN+rVV10", "program": "Our DFT code for the forces and phonopy 4.13 for the interpolation, with our own scripts for the force constants and sums", "known_error": "In our tests of r²SCAN, 11 of 136 crystals with a measured structure had an imaginary mode, and in 7 crystals whose lowest mode was at 20i to 73i cm⁻¹, VASP's lay within 9 cm⁻¹ of it."}, "notes": ["The vibrations are calculated without spin–orbit coupling, which can shift them with such heavy atoms.", "The remaining notes are on the crystal's structure and ground state.", "Without spin–orbit coupling, the gap in r²SCAN+rVV10 of a compound of Pb, Bi or Po can be far wider than the real one, as it is in PbTe and Bi₂Te₃.", "With spin–orbit coupling a gap in r²SCAN+rVV10 is usually too narrow, so it needn't be nearer the real one than the gap without."], "caution": "Some of these results are doubtful; see the notes after them.", "structure": {"cell": {"a": 9.016, "b": 12.749, "c": 4.507}, "sites": [["Pb", "2a", 0, 0, 0], ["Sn", "2b", 0.5, 0, 0], ["Sn", "4f", 0.25, 0.25, 0.5], ["Te", "4h", 0.2554, 0, 0.5], ["Te", "4i", 0, 0.2526, 0]], "relaxed_in": "r²SCAN+rVV10", "starting_structure": "a calculated one from the Alexandria database"}, "values": {"conductivity_W_per_m_K": null}, "ground_state": {"method": "r²SCAN+rVV10", "program": "our DFT code", "energy_above_hull_meV_per_atom": 5, "magnetic_order": "none"}, "notes_on_the_results": {"notes": ["No conductivity was calculated, since the Boltzmann equation needs every phonon to be real.", "With so small a gap the electrons are smeared by 0.15 eV, as a metal's are, which can put some of them across it.", "There are imaginary modes at 1 of the 6 wavevectors that were calculated. The lowest calculated mode is 32i cm⁻¹ at Γ. It has 52% of its kinetic energy on Sn and 45% on Te, and moves the atoms mostly along a. Sn moves furthest. So the crystal would distort at 0 K, unless zero-point motion prevents it. Heat can make such a structure stable, which harmonic phonons can't show."]}, "run_times": {"this_property": ["Our DFT code, r²SCAN+rVV10 single point, 41 runs: from 11 s (8 atoms, 384 k-points) to 68 s (16 atoms, 192 k-points) on 16 vCPUs (AMD EPYC), summing to 31 min.", "phonopy, phonon spectrum and thermal properties from given force constants (8 atoms): 2 s on 4 vCPUs (Intel Xeon).", "phonopy, phonon density of states from given force constants (8 atoms): 2 s on 4 vCPUs (Intel Xeon).", "Together these used 8.3 vCPU-hours."]}}